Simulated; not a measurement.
{"material": "amorphous Al₆₇B₃₃ oxide", "family": "silicate glasses and oxynitrides", "design": {"base": "Al", "second": "B", "second_percent": 33, "third": null, "third_percent": 0, "fourth": null, "fourth_percent": 0, "nitrogen": 0}, "nominal_atomic_percent": {"Al": 26.8, "B": 13.2, "O": 60.0}, "method": "One cell of this glass, which learned potentials quenched from the melt and DFT then relaxed. One cell's values scatter about the glass's. Springs kept the hot anions from pairing. So fast a quench leaves more disorder than a real glass has, and the composition may really crystallise or unmix. VASP then calculated the cells in r²SCAN+rVV10 at one k-point, without spin. A cell counts as relaxed if no force is over 0.15 eV/Å. A learned potential proposes how the ions follow a strain or a field, and directions in which it slides are pinned. That can leave one cell's modulus a fifth too high. The moduli are Voigt's averages, an upper bound. Neighbours are counted within 1.32 times the cation's usual distance to its three nearest anions, and their means are over the cations. The mean bond length averages each kind of bond's median. The formation energy is from the elements' crystals and molecules, whose runs had their own cutoff and k-meshes, with no correction. The electrons' responses are plain r²SCAN's. The spectrum is of independent electrons on a finer mesh, with the empty bands raised by HSE06's shift. Tauc's line is fitted where α is 30,000 to 200,000 per cm, and no gap is given where it ends well below the cells' lowest transitions. The index is at 633 nm, from ε∞ in a finite field, with that spectrum's dispersion.", "check_against_measurements": {"summary": "Against measurements on dense films and bulk glasses of oxides and oxynitrides, this method's mean error, and its root-mean-square error in a change, were: density 1% low and 5% (45 cases); Young's modulus 18% low and 21% (29 cases); index 1% high and 3% (34 cases); dielectric constant κ 3% low and 37% (76 cases); Tauc gap 13% low and 23% (31 cases, and 1 with no value). Over amorphous materials of all sorts, they were 1% high and 2% for 50 bond lengths, and 1% high and 13% for 53 coordination numbers. No formation energy or thermal conductivity was compared.", "properties": {"density": {"bar": "met", "least_change_taken_as_resolved": "12%"}, "Young's modulus": {"bar": "missed, with an error in a change of 21% (23% among films), against a bar of 11% and 64% for predicting no change", "least_change_taken_as_resolved": "26%"}, "refractive index": {"bar": "missed, with an error in a change of 4.1% among films, against a bar of 3.5% and 19% for predicting no change", "least_change_taken_as_resolved": "7%"}, "dielectric constant κ": {"bar": "missed, with an error in a change of 37% (45% among films), against a bar of 15% and 90% for predicting no change", "least_change_taken_as_resolved": "45%"}, "Tauc gap": {"bar": "missed, with an error in a change of 23%, against a bar of 9% and 39% for predicting no change", "least_change_taken_as_resolved": "26%"}, "mean bond length": {"bar": "missed, with an error in a change of 2.7% among films, against a bar of 2% and 22% for predicting no change", "least_change_taken_as_resolved": "4%"}, "mean coordination number": {"bar": "missed, with an error in a change of 13% (15% among films), against a bar of 10% and 69% for predicting no change", "least_change_taken_as_resolved": "17%"}}}, "atoms_in_the_cell": {"Al": 27, "B": 13, "O": 60}, "density_g_per_cm3": 2.926, "youngs_modulus_gpa": 120.824, "mean_coordination": 4.1, "mean_bond_length_angstrom": 1.699, "formation_energy_ev_per_atom": -2.992, "bulk_modulus_gpa": 91.21, "shear_modulus_gpa": 47.226, "failures": [], "structure_from_the_learned_potential": {"cubic_cell_side_angstrom": 10.139, "positions_angstrom": {"Al": [[5.573, 9.753, 3.536], [1.1, 8.257, 5.611], [9.258, 0.402, 0.405], [2.253, 9.358, 0.385], [3.274, 6.324, 1.231], [7.8, 1.336, 2.615], [1.911, 6.723, 8.805], [5.099, 5.732, 7.401], [1.186, 5.308, 4.334], [7.418, 3.091, 7.621], [2.785, 0.71, 6.967], [2.24, 4.857, 6.653], [1.13, 2.265, 9.14], [4.239, 5.646, 4.24], [4.073, 8.204, 5.805], [2.81, 8.598, 3.167], [8.794, 3.586, 3.752], [10.113, 9.734, 8.177], [4.939, 2.603, 3.319], [3.123, 1.689, 1.396], [6.482, 4.75, 5.344], [8.642, 3.436, 0.437], [3.424, 3.725, 9.061], [8.791, 6.504, 5.455], [6.855, 9.299, 8.851], [0.69, 0.313, 3.068], [7.814, 6.419, 8.652]], "B": [[4.072, 8.481, 8.459], [5.902, 7.249, 9.818], [5.699, 5.832, 1.9], [7.039, 7.538, 3.369], [0.172, 3.765, 7.078], [6.732, 9.324, 5.947], [6.793, 1.53, 9.881], [9.833, 5.571, 10.067], [4.255, 0.824, 8.954], [2.4, 1.868, 4.366], [5.344, 3.734, 0.816], [0.745, 4.843, 2.101], [7.74, 1.288, 5.416]], "O": [[3.176, 2.302, 3.248], [6.055, 6.201, 8.797], [2.75, 8.272, 9.105], [9.271, 0.36, 2.235], [8.479, 6.355, 7.116], [0.1, 4.629, 0.913], [10.098, 8.799, 6.769], [7.136, 1.859, 6.455], [5.219, 8.451, 9.357], [2.607, 9.193, 6.066], [7.335, 2.724, 9.423], [5.0, 3.881, 9.698], [8.155, 4.825, 4.798], [8.576, 5.107, 9.696], [6.233, 4.569, 1.435], [5.353, 3.969, 4.276], [3.723, 4.616, 7.524], [8.402, 1.973, 4.376], [8.498, 10.112, 8.927], [4.804, 2.651, 1.529], [4.279, 7.494, 7.405], [7.354, 7.769, 9.794], [6.411, 4.379, 7.059], [3.012, 1.762, 5.564], [6.145, 1.291, 3.353], [1.751, 6.475, 7.106], [0.327, 6.727, 4.866], [7.652, 10.082, 5.217], [6.685, 8.705, 2.757], [0.212, 4.259, 3.247], [0.528, 9.532, 9.921], [9.802, 2.117, 10.118], [2.775, 4.941, 4.932], [6.857, 8.878, 7.174], [5.252, 6.772, 0.859], [6.547, 6.318, 2.938], [5.872, 0.834, 9.137], [3.953, 9.874, 3.066], [0.612, 4.268, 5.886], [7.794, 7.53, 4.494], [1.816, 0.46, 1.708], [3.517, 7.393, 4.303], [1.204, 0.937, 7.926], [2.356, 2.825, 0.166], [2.82, 5.566, 9.829], [0.297, 6.618, 9.578], [5.34, 6.11, 5.608], [9.13, 3.339, 7.461], [2.654, 7.977, 1.517], [1.209, 8.965, 3.864], [5.493, 9.182, 5.269], [8.265, 3.052, 2.141], [3.683, 1.949, 8.265], [3.631, 0.477, 0.079], [4.301, 5.547, 2.47], [1.085, 1.614, 4.144], [1.754, 5.653, 2.398], [1.259, 3.712, 8.017], [4.066, 9.891, 7.96], [7.371, 0.956, 0.846]]}}, "structure_relaxed_by_dft": {"cubic_cell_side_angstrom": 10.125, "positions_angstrom": {"Al": [[5.568, 9.742, 3.532], [1.103, 8.245, 5.607], [9.236, 0.396, 0.412], [2.248, 9.352, 0.391], [3.277, 6.321, 1.224], [7.793, 1.333, 2.622], [1.905, 6.724, 8.784], [5.092, 5.729, 7.388], [1.194, 5.304, 4.315], [7.403, 3.084, 7.619], [2.781, 0.718, 6.954], [2.235, 4.844, 6.639], [1.123, 2.258, 9.136], [4.235, 5.628, 4.231], [4.07, 8.191, 5.794], [2.803, 8.586, 3.169], [8.805, 3.571, 3.758], [10.1, 9.722, 8.168], [4.931, 2.594, 3.319], [3.111, 1.7, 1.396], [6.483, 4.742, 5.335], [8.624, 3.436, 0.445], [3.399, 3.735, 9.047], [8.792, 6.496, 5.448], [6.85, 9.29, 8.829], [0.68, 0.312, 3.07], [7.804, 6.411, 8.634]], "B": [[4.064, 8.475, 8.445], [5.895, 7.246, 9.805], [5.698, 5.819, 1.897], [7.036, 7.532, 3.37], [0.166, 3.748, 7.068], [6.742, 9.282, 5.931], [6.777, 1.53, 9.877], [9.821, 5.565, 10.039], [4.246, 0.832, 8.94], [2.38, 1.886, 4.364], [5.34, 3.726, 0.808], [0.758, 4.832, 2.082], [7.736, 1.28, 5.423]], "O": [[3.164, 2.308, 3.241], [6.045, 6.194, 8.782], [2.746, 8.265, 9.097], [9.253, 0.345, 2.239], [8.484, 6.331, 7.106], [0.1, 4.622, 0.899], [10.081, 8.795, 6.755], [7.124, 1.843, 6.464], [5.215, 8.448, 9.341], [2.608, 9.188, 6.053], [7.316, 2.728, 9.42], [4.976, 3.875, 9.682], [8.155, 4.824, 4.788], [8.562, 5.099, 9.669], [6.239, 4.561, 1.42], [5.351, 3.961, 4.271], [3.717, 4.616, 7.509], [8.393, 1.972, 4.383], [8.486, 10.104, 8.912], [4.804, 2.641, 1.532], [4.268, 7.479, 7.392], [7.356, 7.762, 9.777], [6.399, 4.372, 7.05], [2.991, 1.785, 5.565], [6.141, 1.289, 3.363], [1.752, 6.473, 7.081], [0.334, 6.72, 4.853], [7.656, 10.059, 5.215], [6.681, 8.699, 2.75], [0.224, 4.25, 3.234], [0.527, 9.524, 9.91], [9.779, 2.112, 10.111], [2.774, 4.921, 4.922], [6.858, 8.836, 7.162], [5.241, 6.766, 0.858], [6.547, 6.31, 2.937], [5.861, 0.828, 9.131], [3.943, 9.861, 3.088], [0.612, 4.254, 5.875], [7.785, 7.526, 4.505], [1.813, 0.463, 1.717], [3.498, 7.373, 4.301], [1.199, 0.94, 7.915], [2.345, 2.832, 0.174], [2.81, 5.564, 9.809], [0.298, 6.62, 9.559], [5.334, 6.1, 5.594], [9.114, 3.313, 7.455], [2.656, 7.972, 1.52], [1.203, 8.953, 3.862], [5.495, 9.151, 5.254], [8.264, 3.044, 2.15], [3.669, 1.959, 8.253], [3.615, 0.484, 0.081], [4.298, 5.533, 2.463], [1.064, 1.624, 4.135], [1.761, 5.653, 2.382], [1.26, 3.708, 8.016], [4.056, 9.884, 7.944], [7.359, 0.957, 0.856]]}}, "run_times": ["melt and quench on the learned potential PET-MAD-S 1.6 (with VASP's single points, to correct its pressure), 6 runs (100 atoms): 5,980 to 6,864 s each on 4 vCPUs (AMD EPYC).", "r²SCAN+rVV10 relaxation in VASP, 6 runs (100 atoms): 182 to 390 s each on 16 vCPUs (AMD EPYC, Intel Xeon).", "r²SCAN response to a field in VASP, 4 runs (100 atoms): 573 to 1,222 s each on 16 vCPUs (AMD EPYC, Intel Xeon).", "r²SCAN+rVV10 force constants in VASP, 4 runs (100 atoms): 422 to 550 s each on 16 vCPUs (AMD EPYC).", "r²SCAN+rVV10 elastic constants in VASP, 6 runs (100 atoms): 522 to 1,308 s each on 16 vCPUs (AMD EPYC, Intel Xeon).", "HSE06 levels in VASP, 4 runs (100 atoms): 81 to 898 s each on 16 vCPUs (AMD EPYC, Intel Xeon).", "r²SCAN optical spectrum in VASP, 4 runs (100 atoms): 293 to 679 s each on 16 vCPUs (AMD EPYC)."]}